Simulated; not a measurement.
{"title": "On amorphous AlF₃, one Al atom takes 2 I in exchange for the surface's halide", "sort": "ligand exchange", "process": "A model of a step in thermal atomic layer etching. Materials and reagents are varied systematically, so this pair needn't be a known or workable etch.", "surface": "amorphous AlF₃. The reacting atom is one of the top Al atoms, chosen for its low coordination. It starts with 5 F as neighbours, of which 1 F is terminal.", "notation": "Each energy is that of its equation's right side less the left, so it's negative where energy is released. What isn't in square brackets is a gas.", "series": [{"series": "On fluorides and fluorinated surfaces, a metal atom takes 2 I in exchange for the surface's halide", "what_changes": "the surface", "here": "amorphous AlF₃"}, {"series": "On surfaces of AlF₃, a metal atom takes 2 I in exchange for the surface's halide", "what_changes": "the face or the site", "here": "amorphous AlF₃"}, {"series": "On amorphous AlF₃, one Al atom takes 2 of an anionic ligand in exchange for the surface's halide", "what_changes": "the ligand", "here": "I"}, {"series": "On amorphous AlF₃, one Al atom takes one I after another", "what_changes": "their number", "here": 2}], "method": {"slab": "The slab is the lowest of 16 melts that were quenched within about 25 ps by the learned potential PET-MAD with D3(BJ). Both its sides were relaxed in r²SCAN+rVV10 before its lowest atoms were held. For this record DFT relaxed all but the 46 held atoms of the slab's 104 (Al₂₆F₇₈), in a periodic cell of 11.80 by 11.80 Å at 90° (1.39 nm²) that is 30 Å high.", "dft": "Plane-wave PAW DFT in our DFT code, with a cutoff of 570 eV (around which the plane waves fade out), the Γ point alone, Gaussian smearing of 0.02 eV and a dipole correction. Each gas is one molecule in a box, at the same cutoff. Structures were converged on r²SCAN+rVV10's own forces, to 0.03 eV/Å unless a doubt says otherwise, by our optimiser, in which a learned potential only chooses the next point. Each energy is then a single point with a search for lower electronic states, magnetic ones included. The values in HSE06-D3(BJ), rev-vdW-DF2, RPBE and ωB97M-V are such single points on r²SCAN+rVV10's structures, and not those methods' own minima or saddles. RPBE has no dispersion term, so can put a state that dispersion binds, as it does a large adsorbed molecule, far too high. The values on a finer k-mesh are single points on the same structures.", "search": "Each changed surface was searched with the potential PET-MAD-S 1.6, learned from r²SCAN without spin, with D3(BJ) added, in 144 to 576 relaxations from random starts, short hot dynamics, ligands placed anew and hops of anions. Only forms in which every ligand is whole and bonded to the reacting atom, and no other metal atom has moved by over 1.6 Å, were counted. Those counts include a deeper search, from new starts and with more moves of anions, for the surface with 2 I on its Al atom and 2 F fewer and the surface without its Al atom and 3 F. The vacancy was also searched without the limit on moves, which gained 0.1 eV at most. Molecules' shapes and spins were searched with the learned potential OrbMol-v2. DFT relaxed the lowest one or few of each, and its own lowest is given. A lower form may exist."}, "known_errors": ["This sort missed our check against the temperatures at which chlorosilanes and TiCl₄ begin to etch fluoride powders, which tests only an order. Over 17 cases, the energy of an atom's whole removal from one flat face in r²SCAN+rVV10 put 28 of 38 like pairs (74%) in the measured order, where the mark was 75% and chance gives 50%. Those cases rest on seven slabs, and no other ligand or sort of surface was tested.", "A search with twice the effort and another seed led DFT to a form of one of the changed surfaces over 0.1 eV lower in 11 of 46 repeated cases (by up to 1.33 eV). Those repeats were made without any deeper search. On halides, slabs with 1.5 to 2.1 times the atoms changed 12 cases' energies by 0.076 eV on average (2.1% of their mean size), and by at most 0.22. VASP, on the same structures and where it found the same total moments, changed 26 cases' energies by 0.035 eV on average (1.3% of their mean size), and by at most 0.18. A finer k-mesh changed 24 cases' energies by 0.007 eV on average (0.2% of their mean size), and by at most 0.08.", "With two or more ligands on the atom, one search alone can miss a far lower form. ", "Molecules and crystals passed our check of the changes between like cases, against measured or tabulated enthalpies, which include the vibrations that these energies lack. r²SCAN+rVV10's mean errors, with their shares of the enthalpies' mean size, were 0.17 eV (5%) for 19 sublimations of halides, 0.10 eV (9%) for 13 gaseous dimers and adducts, 0.31 eV (33%) for 9 gas reactions that each exchange two to four F for Cl (half of it from InF₃ alone) and 0.33 eV (35%) for 4 reactions that form gaseous acetylacetonates. In the first two groups its values mostly lie above the enthalpies. On r²SCAN+rVV10's structures the four shares were 4, 8, 50 and 52% in HSE06-D3(BJ); 11, 10, 39 and 46% in rev-vdW-DF2; 43, 42, 41 and 53% in RPBE; 4, 5, 35 and 24% in ωB97M-V.", "Energies are electronic ones, extrapolated to no smearing, with no zero-point, thermal or entropy terms and no spin–orbit coupling. They hold for this slab and coverage, and the slab's size wasn't varied for this case.", "These are differences between minima. No barrier was calculated, nor any decomposition of the ligands, and each gas is the one written molecule, though some would condense or form larger ones."], "doubts": ["An amorphous surface has many unlike sites, and this is one site of one small model."], "values": [{"quantity": "energy to take up the last ligand from its acid", "definition": "[the surface with 1 I on its Al atom and 1 F fewer] + HI → [the surface with 2 I on its Al atom and 2 F fewer] + HF", "eV": {"r²SCAN+rVV10": 0.7, "HSE06-D3(BJ)": 0.39, "rev-vdW-DF2": 0.63, "RPBE": 0.73, "ωB97M-V": 0.62, "r²SCAN+rVV10 on a finer k-mesh": 0.7}, "agreement": "The 4 methods with dispersion agree on the sign, and span 0.31 eV, or 44% of r²SCAN+rVV10's value. RPBE, without dispersion, has the same sign as r²SCAN+rVV10."}, {"quantity": "energy for the atom to leave with its ligands", "definition": "[the surface with 2 I on its Al atom and 2 F fewer] → [the surface without its Al atom and 3 F] + AlFI₂", "eV": {"r²SCAN+rVV10": 3.82, "HSE06-D3(BJ)": 3.62, "rev-vdW-DF2": 3.24, "RPBE": 1.75, "ωB97M-V": 3.76, "r²SCAN+rVV10 on a finer k-mesh": 3.82}, "agreement": "The 4 methods with dispersion agree on the sign, and span 0.58 eV, or 15% of r²SCAN+rVV10's value. RPBE, without dispersion, has the same sign as r²SCAN+rVV10."}, {"quantity": "energy for the atom to leave as its plain halide", "definition": "[the starting surface] → [the surface without its Al atom and 3 F] + AlF₃", "eV": {"r²SCAN+rVV10": 4.39, "HSE06-D3(BJ)": 3.93, "rev-vdW-DF2": 3.69, "RPBE": 2.43, "ωB97M-V": 4.2, "r²SCAN+rVV10 on a finer k-mesh": 4.39}, "agreement": "The 4 methods with dispersion agree on the sign, and span 0.70 eV, or 16% of r²SCAN+rVV10's value. RPBE, without dispersion, has the same sign as r²SCAN+rVV10."}, {"quantity": "energy of the whole removal from this site", "definition": "[the starting surface] + 2 HI → [the surface without its Al atom and 3 F] + AlFI₂ + 2 HF", "eV": {"r²SCAN+rVV10": 5.03, "HSE06-D3(BJ)": 4.34, "rev-vdW-DF2": 4.37, "RPBE": 2.98, "ωB97M-V": 4.85, "r²SCAN+rVV10 on a finer k-mesh": 5.03}, "agreement": "The 4 methods with dispersion agree on the sign, and span 0.69 eV, or 14% of r²SCAN+rVV10's value. RPBE, without dispersion, has the same sign as r²SCAN+rVV10."}, {"quantity": "dimerisation energy of the product", "definition": "2 AlFI₂ → (AlFI₂)₂", "eV": {"r²SCAN+rVV10": -1.94, "HSE06-D3(BJ)": -1.87, "rev-vdW-DF2": -1.64, "RPBE": -1.23, "ωB97M-V": -1.88, "r²SCAN+rVV10 on a finer k-mesh": -1.94}, "agreement": "The 4 methods with dispersion agree on the sign, and span 0.30 eV, or 15% of r²SCAN+rVV10's value. RPBE, without dispersion, has the same sign as r²SCAN+rVV10."}, {"quantity": "energy to take up the last ligand from another reagent", "definition": "[the surface with 1 I on its Al atom and 1 F fewer] + SiI₄ → [the surface with 2 I on its Al atom and 2 F fewer] + SiFI₃", "eV": {"r²SCAN+rVV10": 0.13, "HSE06-D3(BJ)": 0.02, "rev-vdW-DF2": 0.13, "RPBE": 0.25, "ωB97M-V": 0.05, "r²SCAN+rVV10 on a finer k-mesh": 0.13}, "agreement": "The 4 methods with dispersion agree on the sign, and span 0.11 eV, or 85% of r²SCAN+rVV10's value. RPBE, without dispersion, has the same sign as r²SCAN+rVV10."}, {"quantity": "energy of the whole removal from this site by that reagent", "definition": "[the starting surface] + 2 SiI₄ → [the surface without its Al atom and 3 F] + AlFI₂ + 2 SiFI₃", "eV": {"r²SCAN+rVV10": 3.89, "HSE06-D3(BJ)": 3.59, "rev-vdW-DF2": 3.37, "RPBE": 2.02, "ωB97M-V": 3.7, "r²SCAN+rVV10 on a finer k-mesh": 3.89}, "agreement": "The 4 methods with dispersion agree on the sign, and span 0.52 eV, or 13% of r²SCAN+rVV10's value. RPBE, without dispersion, has the same sign as r²SCAN+rVV10."}], "states": {"about": "All of these are r²SCAN+rVV10's, unless a key names another method. An atom's number is its place in the cell, and a bonded neighbour is any atom within about 1.3 times the sum of the covalent radii. A slab's gap and edges are those of the whole thin slab at its k-points, surface states and underside included, so they aren't the material's own. Where a molecule has no bound empty level, its LUMO is a state of its box. The dipole is the whole cell's, and is positive where its positive end is on top. Numbers differ from state to state. Positions are those of the reacting atom, its ligands and their bonded neighbours, or of the atoms around a vacancy, with the vacuum along +z.", "each": [{"state": "the starting surface", "formula": "Al₂₆F₇₈", "bonded_neighbours_Å": {"Al17": "F99 1.64, F79 1.80, F37 1.80, F102 1.83, F95 1.86"}, "bonds_that_tie_it_to_the_surface_Å": {"Al17": [1.8, 1.8, 1.83, 1.86]}, "bader_charges_e": {"Al17": 2.64}, "gap_eV": {"r²SCAN+rVV10": 6.56, "HSE06-D3(BJ)": 7.94}, "band_edges_from_the_vacuum_eV": {"r²SCAN+rVV10": {"highest_filled": -9.36, "lowest_empty": -2.8}, "HSE06-D3(BJ)": {"highest_filled": -10.57, "lowest_empty": -2.63}}, "dipole_e_Å": 0.62, "positions_Å": "Al17 8.90 16.93 15.01; F37 7.12 16.92 14.73; F79 10.69 17.07 14.83; F95 8.91 18.77 14.82; F99 8.87 16.38 16.55; F102 8.98 15.66 13.69"}, {"state": "the surface with 1 I on its Al atom and 1 F fewer", "formula": "Al₂₆IF₇₇", "other_starts_relaxed_by_dft_lie_higher_by_eV": [0.25], "bonded_neighbours_Å": {"Al17": "F79 1.80, F37 1.81, F101 1.84, F95 1.87, I104 2.47"}, "bonds_that_tie_it_to_the_surface_Å": {"Al17": [1.8, 1.81, 1.84, 1.87]}, "ligands'_bonds_to_metal_atoms_Å": ["I: I104–Al17 2.47"], "rise_from_its_starting_place_Å": 0.03, "bader_charges_e": {"Al17": 2.56, "I104": -0.74}, "gap_eV": {"r²SCAN+rVV10": 4.41, "HSE06-D3(BJ)": 5.06}, "dipole_e_Å": 0.69}, {"state": "the surface with 2 I on its Al atom and 2 F fewer", "formula": "Al₂₆I₂F₇₆", "bonded_neighbours_Å": {"Al17": "F37 1.82, F100 1.82, F79 1.82, I103 2.46, I104 2.78"}, "bonds_that_tie_it_to_the_surface_Å": {"Al17": [1.82, 1.82, 1.82]}, "ligands'_bonds_to_metal_atoms_Å": ["I: I103–Al17 2.46", "I: I104–Al14 2.73, I104–Al17 2.78"], "rise_from_its_starting_place_Å": 0.13, "bader_charges_e": {"Al17": 2.49, "I103": -0.73, "I104": -0.69, "sum over the ligands": -1.43}, "gap_eV": {"r²SCAN+rVV10": 4.55, "HSE06-D3(BJ)": 5.18}, "band_edges_from_the_vacuum_eV": {"r²SCAN+rVV10": {"highest_filled": -7.17, "lowest_empty": -2.62}, "HSE06-D3(BJ)": {"highest_filled": -7.62, "lowest_empty": -2.44}}, "dipole_e_Å": 0.77, "positions_Å": "Al14 8.87 19.75 13.22; Al17 8.86 16.54 15.14; F37 7.10 16.80 14.75; F79 10.62 16.87 14.80; F100 8.90 15.55 13.62; I103 8.84 15.06 17.11; I104 9.00 19.21 15.89"}, {"state": "HI", "formula": "HI", "bonded_neighbours_Å": {"H1": "I2 1.61"}, "bader_charges_e": {"H1": -0.06, "I2": 0.06}}, {"state": "HF", "formula": "HF", "bonded_neighbours_Å": {"H1": "F2 0.92"}, "bader_charges_e": {"H1": 0.72, "F2": -0.72}}, {"state": "the surface without its Al atom and 3 F", "formula": "Al₂₅F₇₅", "other_starts_relaxed_by_dft_lie_higher_by_eV": [0.28, 0.29, 0.43, 0.45, 0.72], "bonded_neighbours_Å": {"F36": "Al21 1.72, Al14 1.96", "F92": "Al14 1.66", "Al10": "F100 1.73, F44 1.73, F66 1.75, F70 1.76, F59 1.83", "Al14": "F92 1.66, F35 1.85, F45 1.86, F66 1.86, F89 1.87, F36 1.96", "Al21": "F26 1.71, F36 1.72, F37 1.75, F42 1.80, F75 1.82", "Al23": "F76 1.71, F97 1.73, F59 1.74, F96 1.76, F34 1.80", "F96": "Al23 1.76, Al16 1.88", "Al16": "F30 1.63, F87 1.76, F88 1.80, F81 1.87, F96 1.88"}, "gap_eV": {"r²SCAN+rVV10": 6.15, "HSE06-D3(BJ)": 7.52}, "dipole_e_Å": 0.1, "positions_Å": "Al10 11.56 5.80 13.32; Al14 8.76 7.96 13.40; Al16 12.35 1.02 14.53; Al21 5.82 6.28 13.56; Al23 10.15 2.70 12.50; F36 7.53 6.43 13.46; F92 8.89 7.92 15.05; F96 10.89 2.07 13.97"}, {"state": "AlFI₂", "formula": "AlI₂F", "bonded_neighbours_Å": {"Al1": "F2 1.64, I4 2.44, I3 2.44"}, "bader_charges_e": {"Al1": 2.34, "F2": -0.88, "I3": -0.73, "I4": -0.73}, "homo_lumo_gap_eV": {"r²SCAN+rVV10": 5.0, "HSE06-D3(BJ)": 5.48}, "positions_Å": "Al1 8.34 8.23 7.78; F2 9.07 8.56 6.36; I3 6.93 6.25 7.93; I4 8.72 9.75 9.65"}, {"state": "AlF₃", "formula": "AlF₃", "bonded_neighbours_Å": {"Al1": "F4 1.63, F3 1.63, F2 1.63"}, "bader_charges_e": {"Al1": 2.6, "F4": -0.87}}, {"state": "(AlFI₂)₂", "formula": "Al₂I₄F₂", "bonded_neighbours_Å": {"Al1": "F6 1.81, F2 1.81, I3 2.45, I4 2.45", "Al5": "F2 1.81, F6 1.81, I8 2.45, I7 2.45"}, "bader_charges_e": {"Al1": 2.4, "Al5": 2.4, "F6": -0.93, "I8": -0.74}}, {"state": "SiI₄", "formula": "SiI₄", "bonded_neighbours_Å": {"Si1": "I5 2.44, I3 2.44, I2 2.44, I4 2.44"}, "bader_charges_e": {"Si1": 2.04, "I5": -0.51}}, {"state": "SiFI₃", "formula": "SiI₃F", "bonded_neighbours_Å": {"Si1": "F2 1.58, I5 2.42, I3 2.42, I4 2.42"}, "bader_charges_e": {"Si1": 2.5, "F2": -0.87, "I5": -0.54}}]}, "run_times": ["r²SCAN+rVV10 relaxation in our DFT code, with the learned potential PET-MAD choosing the steps, 15 runs (100 to 104 atoms): 39 to 80 s each on 16 vCPUs (AMD EPYC, Intel Xeon).", "r²SCAN+rVV10 single point in our DFT code, with a search for lower electronic states, 20 runs (100 to 104 atoms): 46 to 788 s each on 16 vCPUs (AMD EPYC, Intel Xeon, Intel Xeon 6975P-C).", "search for low forms with the learned potential PET-MAD and D3(BJ), 5 runs (100 to 104 atoms): 1,331 to 2,497 s each on 16 vCPUs (AMD EPYC).", "search for low forms with the learned potential PET-MAD and D3(BJ), 4 runs (100 to 104 atoms): 1,318 to 2,254 s each on 32 vCPUs (AMD EPYC).", "rev-vdW-DF2 single point in our DFT code, with a search for lower electronic states, 5 runs (100 to 104 atoms): 31 to 131 s each on 16 vCPUs (AMD EPYC, Intel Xeon).", "RPBE single point in our DFT code, with a search for lower electronic states, 5 runs (100 to 104 atoms): 21 to 107 s each on 16 vCPUs (AMD EPYC, Intel Xeon).", "HSE06-D3(BJ) single point in our DFT code, with a search for lower electronic states, 2 runs (100 to 104 atoms): 11 s each on one H200.", "ωB97M-V single point in our DFT code, with a search for lower electronic states, 2 runs (100 to 104 atoms): 31 to 33 s each on one H200.", "HSE06-D3(BJ) single point in our DFT code, with a search for lower electronic states (104 atoms): 558 s on 16 vCPUs (Intel Xeon).", "ωB97M-V single point in our DFT code, with a search for lower electronic states (104 atoms): 1,248 s on 16 vCPUs (AMD EPYC).", "HSE06-D3(BJ) single point in our DFT code, with a search for lower electronic states, 2 runs (100 to 104 atoms): 17 to 18 s each on one H100.", "ωB97M-V single point in our DFT code, with a search for lower electronic states, 2 runs (100 to 104 atoms): 36 s each on one H100.", "search for a molecule's low forms with the learned potential OrbMol-v2, 7 runs (2 to 7 atoms): 9 to 21 s each on 8 vCPUs (AMD EPYC, Intel Xeon).", "r²SCAN+rVV10 relaxation of a molecule in our DFT code, with the learned potential OrbMol-v2 choosing the steps, 7 runs (2 to 8 atoms): 12 to 24 s each on 16 vCPUs (AMD EPYC).", "r²SCAN+rVV10 single point of a molecule in our DFT code, with a search for lower electronic states, 12 runs (2 to 5 atoms): 27 to 80 s each on 8 vCPUs (AMD EPYC, AMD EPYC 9755, Intel Xeon).", "rev-vdW-DF2 single point of a molecule in our DFT code, with a search for lower electronic states, 6 runs (2 to 5 atoms): 18 to 45 s each on 8 vCPUs (AMD EPYC, Intel Xeon).", "RPBE single point of a molecule in our DFT code, with a search for lower electronic states, 6 runs (2 to 5 atoms): 9 to 13 s each on 8 vCPUs (AMD EPYC).", "HSE06-D3(BJ) single point of a molecule in our DFT code, with a search for lower electronic states, 4 runs (2 to 4 atoms): 19 to 28 s each on 8 vCPUs (AMD EPYC).", "ωB97M-V single point of a molecule in our DFT code, with a search for lower electronic states, 4 runs (2 to 4 atoms): 63 to 90 s each on 8 vCPUs (AMD EPYC).", "r²SCAN+rVV10 single point of a molecule in our DFT code, with a search for lower electronic states, 2 runs (8 atoms): 26 to 46 s each on 16 vCPUs (AMD EPYC, Intel Xeon 6975P-C).", "rev-vdW-DF2 single point of a molecule in our DFT code, with a search for lower electronic states (8 atoms): 25 s on 16 vCPUs (AMD EPYC).", "RPBE single point of a molecule in our DFT code, with a search for lower electronic states (8 atoms): 11 s on 16 vCPUs (AMD EPYC).", "HSE06-D3(BJ) single point of a molecule in our DFT code, with a search for lower electronic states, 3 runs (5 to 8 atoms): 11 to 17 s each on one H200.", "ωB97M-V single point of a molecule in our DFT code, with a search for lower electronic states, 3 runs (5 to 8 atoms): 18 to 24 s each on one H200."]}